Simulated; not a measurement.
{"material": "amorphous Sb₂₂S₆₀Se₁₈", "family": "infrared chalcogenide glasses", "design": {"base": "S", "second": "Se", "second_percent": 18, "third": "Sb", "third_percent": 22, "fourth": null, "fourth_percent": 0}, "nominal_atomic_percent": {"S": 60.0, "Sb": 22.0, "Se": 18.0}, "method": "One cell of this glass. A learned potential (a NEP) made a melt of about 100 atoms at 1400 K. The DFT code then cooled it on r²SCAN+rVV10's own forces, from 1200 to 300 K at 14 K/ps under 0.3 GPa, at Γ, with large-core PAW datasets, a cutoff of 300 eV, a smearing of 0.15 eV, steps of 7 fs and a loose convergence of the electrons. It then relaxed the atoms and the volume at 0 K, with its usual datasets. One cell's values scatter about the glass's. The load was chosen to bring six trial glasses near their measured densities when a learned potential cooled them. So fast a quench leaves more disorder than a real glass has, and the composition may really crystallise or unmix. The DFT code calculated the cells in r²SCAN+rVV10 at Γ, without spin. A cell counts as relaxed if no force is over 0.15 eV/Å. A learned potential proposes how the ions follow a strain or a field, and directions in which it slides are pinned. That can leave one cell's modulus a fifth too high. The moduli are Voigt's averages, an upper bound. Neighbours are counted within 0.4 Å of the sum of their covalent radii but not across four-membered rings, and their means are over the atoms. The mean bond length averages each kind of bond's median. The formation energy is from the elements' crystals, in the same build and at the same cutoff but on their own k-meshes, with no correction. The electrons' responses are plain r²SCAN's. ε∞ and the Born charges are by perturbation theory, on a shifted 2×2×2 mesh. The spectrum is the DFT code's, of independent electrons on a 2×2×2 mesh, with the empty bands raised by HSE06's shift. Tauc's line is fitted where α is 100,000 to 400,000 per cm. The index is at 1550 nm, from that spectrum alone. The index leaves out the defects' absorption, below the Tauc gap or under 0.25 eV in r²SCAN. From that cut up to the foot of the range of Tauc's fit, or to 0.2 eV above the cut if that is higher, ε₂ is capped by a curve of Tauc's form, (1 − cut/E)², which is scaled to meet the spectrum there, so that ε₂ falls to zero with no step. That shape is a choice. The cut, and the share of ε₂ that the cap keeps, are the whole glass's. A nearly gapless cell's index can be a fifth from the others'.", "check_against_measurements": "None of these values has been checked against measurements.", "atoms_in_the_cell": {"S": 60, "Sb": 22, "Se": 18}, "density_g_per_cm3": 3.463, "youngs_modulus_gpa": null, "mean_coordination": 2.24, "mean_bond_length_angstrom": 2.366, "formation_energy_ev_per_atom": -0.066, "static_dielectric_constant": 11.13, "refractive_index": 2.504, "tauc_gap_ev": 1.827, "bulk_modulus_gpa": null, "shear_modulus_gpa": null, "electronic_dielectric_constant": 6.494, "hse06_gap_between_levels_at_gamma_ev": 1.894, "failures": [], "structure_relaxed_by_dft": {"cubic_cell_side_angstrom": 14.242, "positions_angstrom": {"S": [[4.829, 6.68, 11.681], [4.074, 12.078, 11.043], [10.142, 3.668, 3.338], [7.201, 11.172, 2.83], [2.508, 10.696, 2.693], [13.555, 3.766, 5.441], [0.609, 0.552, 7.394], [10.478, 12.017, 12.152], [0.346, 2.833, 13.262], [10.003, 12.077, 4.7], [11.593, 13.471, 1.751], [9.35, 8.523, 4.893], [8.26, 6.251, 13.113], [1.99, 2.665, 1.843], [1.459, 11.57, 13.635], [10.808, 3.965, 1.404], [2.839, 5.941, 5.144], [7.38, 14.126, 11.611], [1.899, 5.68, 13.843], [8.112, 2.699, 0.036], [10.873, 1.901, 4.072], [1.623, 11.943, 5.962], [13.399, 12.535, 10.804], [1.334, 13.781, 2.71], [4.875, 12.333, 0.356], [12.477, 8.561, 3.362], [11.495, 7.111, 12.818], [0.316, 4.86, 12.814], [9.608, 7.694, 9.907], [10.871, 13.921, 12.859], [3.453, 4.898, 9.244], [0.354, 8.574, 5.751], [12.227, 11.569, 2.264], [11.886, 10.122, 7.097], [13.806, 9.227, 11.591], [8.536, 7.222, 6.273], [13.291, 6.632, 9.653], [11.972, 2.47, 10.683], [4.868, 10.346, 14.114], [13.545, 11.777, 3.801], [8.023, 6.456, 9.455], [4.847, 1.754, 9.975], [12.455, 13.911, 14.16], [0.085, 2.72, 1.049], [10.188, 2.428, 0.224], [1.987, 1.216, 6.025], [5.377, 4.63, 0.154], [4.993, 10.72, 7.782], [11.075, 1.3, 7.464], [7.894, 0.417, 6.405], [12.411, 13.172, 9.135], [2.631, 0.7, 1.627], [5.045, 1.627, 7.953], [8.538, 13.365, 7.883], [2.828, 1.536, 10.342], [7.241, 0.97, 0.628], [0.698, 13.885, 10.976], [10.873, 4.899, 8.035], [7.609, 9.466, 1.801], [0.434, 7.499, 10.98]], "Sb": [[7.994, 11.961, 12.564], [9.607, 4.702, 10.164], [6.553, 13.066, 9.511], [8.925, 10.577, 6.289], [1.217, 7.345, 3.828], [3.998, 5.173, 3.084], [3.149, 13.241, 13.039], [3.733, 4.647, 12.501], [8.94, 2.625, 6.912], [4.016, 3.778, 7.073], [6.007, 6.928, 13.846], [12.15, 12.239, 5.874], [10.583, 0.547, 9.898], [12.567, 3.136, 8.393], [2.565, 9.681, 0.495], [2.973, 9.871, 10.821], [2.893, 13.513, 4.66], [12.104, 7.963, 5.775], [2.775, 9.885, 6.83], [9.372, 8.282, 12.36], [2.228, 13.654, 9.002], [6.09, 7.073, 5.784]], "Se": [[7.513, 0.742, 2.858], [13.213, 5.545, 4.144], [10.975, 7.595, 2.103], [6.394, 4.827, 7.048], [4.601, 2.763, 4.106], [1.403, 4.099, 8.941], [6.599, 10.732, 4.931], [7.726, 10.856, 10.251], [9.757, 9.425, 1.208], [4.797, 8.973, 9.135], [3.467, 9.011, 3.768], [6.363, 6.191, 3.34], [0.375, 6.049, 8.005], [1.309, 10.587, 8.968], [13.108, 2.019, 4.183], [12.866, 8.639, 13.559], [6.963, 2.801, 3.739], [8.21, 2.585, 9.402]]}}, "notes_on_the_results": {"why_null": "Values of youngs_modulus_gpa, bulk_modulus_gpa and shear_modulus_gpa that aren't known to be sound are left out."}, "run_times": ["melt and quench on a learned NEP in LAMMPS, and an anneal on PET-MAD-S 1.6, of which only 4 hot melts are used here, 6 runs (100 atoms): 814 to 1,200 s each on 4 vCPUs (AMD EPYC, Intel Xeon).", "r²SCAN+rVV10 dynamics in the DFT code, for one of a quench's four stages, 16 runs (100 atoms): 250 to 440 s each on one H100.", "r²SCAN+rVV10 relaxation, 4 runs (100 atoms): 88 to 147 s each on 8 vCPUs (AMD EPYC).", "r²SCAN optical spectrum and HSE06 levels in the DFT code, 4 runs (100 atoms): 71 to 266 s each on 16 vCPUs (AMD EPYC, Intel Xeon).", "r²SCAN+rVV10 elastic constants in the DFT code, with the ions' moves proposed by the learned potential PET-MAD-S 1.6, 4 runs (100 atoms): 233 to 350 s each on 16 vCPUs (AMD EPYC, Intel Xeon).", "r²SCAN response to a field in the DFT code, 4 runs (100 atoms): 18 to 23 s each on one H100.", "r²SCAN+rVV10 force constants in the DFT code, along moves proposed by the learned potential PET-MAD-S 1.6, 4 runs (100 atoms): 131 to 215 s each on 16 vCPUs (AMD EPYC)."]}